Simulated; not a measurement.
{"formula": "AgGaSe2", "space_group": "I-42d", "property": "Raman spectrum", "method": {"name": "harmonic modes at Γ, from force constants by displacements in r²SCAN+rVV10, and Born charges and Raman tensors by perturbation theory in r²SCAN, with Placzek's formula for a powder's areas at 532 nm and 300 K, off resonance", "program": "The DFT code, with our own scripts for the modes, their symmetries and their areas", "known_error": "In our tests on 40 insulators, half of 110 measured Raman lines were met within 1.4%, and nine in ten within 7%; the line of largest area was the one that is measured strongest in 8 of 10 crystals (whose spectra we took from memory), and no efficiency was set against a measured one."}, "notes": ["Strongest means of largest area. Widths aren't calculated, and a narrow line may stand taller.", "Only a few kinds of bond are examined in naming a mode's motion, so it may also stretch others.", "Stability away from Γ wasn't calculated.", "The remaining notes are on the crystal's structure and ground state.", "r²SCAN+rVV10 puts Cu's and Ag's filled d levels too high, so such a compound's gap is typically 0.6 to 1.1 eV too narrow, and can close."], "caution": "Some of these results are doubtful; see the notes after them.", "values": {"lines_allowed_by_symmetry": 13, "strongest_line_cm-1": 176, "strongest_line_percent_of_area": 67, "strongest_line_efficiency_1e-9_per_cm_per_sr": 6900, "total_efficiency_1e-9_per_cm_per_sr": 10000, "lines": [{"frequency_cm-1": 19, "symmetry": "E", "area_percent_of_strongest": null, "kinetic_energy_and_motion": "Ag 64%, Se 31%"}, {"frequency_cm-1": 54, "symmetry": "B2", "area_percent_of_strongest": 10, "kinetic_energy_and_motion": "Ag 48%, Ga 29%, Se 22%"}, {"frequency_cm-1": 55, "symmetry": "B1", "area_percent_of_strongest": "<1", "kinetic_energy_and_motion": "Ag 82%"}, {"frequency_cm-1": 81, "symmetry": "E", "area_percent_of_strongest": "<1", "kinetic_energy_and_motion": "Ga 37%, Ag 32%, Se 31%"}, {"frequency_cm-1": 133, "symmetry": "E", "area_percent_of_strongest": 10, "kinetic_energy_and_motion": "Ag 40%, Se 32%, Ga 28%"}, {"frequency_cm-1": 151, "symmetry": "B2", "area_percent_of_strongest": 9, "kinetic_energy_and_motion": "Se 71%, Ag 19%"}, {"frequency_cm-1": 156, "symmetry": "B1", "area_percent_of_strongest": 1, "kinetic_energy_and_motion": "Se 48%, Ga 34%, Ag 18%"}, {"frequency_cm-1": 160, "symmetry": "E", "area_percent_of_strongest": 14, "kinetic_energy_and_motion": "Se 68%, Ag 31%"}, {"frequency_cm-1": 176, "symmetry": "A1", "area_percent_of_strongest": 100, "kinetic_energy_and_motion": "Se 100%"}, {"frequency_cm-1": 238, "symmetry": "B1", "area_percent_of_strongest": "<1", "kinetic_energy_and_motion": "Ga 59%, Se 41%; stretches Ga–Se"}, {"frequency_cm-1": 242, "symmetry": "E", "area_percent_of_strongest": "<1", "kinetic_energy_and_motion": "Ga 63%, Se 37%; stretches Ga–Se"}, {"frequency_cm-1": 243, "symmetry": "B2", "area_percent_of_strongest": "<1", "kinetic_energy_and_motion": "Se 60%, Ga 40%; stretches Ga–Se"}, {"frequency_cm-1": 246, "symmetry": "E", "area_percent_of_strongest": 1, "kinetic_energy_and_motion": "Se 54%, Ga 46%; stretches Ga–Se"}], "optical_modes_by_where_symmetry_allows_them": {"Raman": "A1 + 3B1", "Raman and infrared": "3B2 + 6E", "neither Raman nor infrared": "2A2"}, "mean_electronic_permittivity": 7.75}, "measured": ["The measured highest infrared-active phonon that isn't an LO mode is 252 cm⁻¹, by infrared spectroscopy (Camassel et al., Physical Review B, 1990).", "A measured frequency includes anharmonicity, which a harmonic one leaves out, and a mode that the measurement doesn't see can lie higher.", "Measured: electronic permittivity 6.8 (298 K).", "Measured: electronic permittivity 6.8 (chalcopyrite)."], "structure": {"cell": {"a": 5.989, "c": 10.916}, "sites": [["Ag", "4a", 0, 0, 0], ["Ga", "4b", 0, 0, 0.5], ["Se", "8d", 0.2813, 0.25, 0.125]], "relaxed_in": "r²SCAN+rVV10", "starting_structure": "a calculated one from the Open Quantum Materials Database"}, "ground_state": {"method": "r²SCAN+rVV10", "program": "dft", "energy_above_hull_meV_per_atom": 0, "magnetic_order": "none"}, "notes_on_the_results": {"notes": ["Its lines under 50 cm⁻¹ aren't counted among the strongest, in the shares or in the efficiencies. They lie close to the laser's own line, and their areas go nearly as the inverse square of an unsure frequency. As calculated, and in percent of the strongest line above 50 cm⁻¹, the area is 4 at 19 cm⁻¹.", "In the vibration at 176 cm⁻¹, with the largest move of an atom taken as 0.1 Å, the first-order changes of length include +0.05 Å for Ga–Se (2.41 Å long) and −0.06 Å for Ag–Se (2.63 Å long).", "With a least direct gap of only 0.84 eV in r²SCAN+rVV10, the Raman strengths are rough, and in our test a gap of 1.2 eV gave ZnO the wrong strongest line. They grow fast as a gap narrows, so any error in the gap shows in them, and a laser of 2.33 eV that is near the real gap, or above it, gives other strengths, by resonance.", "The lowest frequency is too near zero to tell whether the crystal would distort, since for such a vibration a real one under 20 cm⁻¹ can't be told from an imaginary one.", "Polar modes are given at their transverse frequencies, with only the Raman area that is scattered within about 15 cm⁻¹ of those. Their longitudinal and oblique waves scatter at other frequencies, up to 268 cm⁻¹, and are left out of the lines, the total and the shares.", "The remaining notes are on the crystal's structure and ground state.", "The crystal's relaxation began in space group Cc with 8 atoms in the primitive cell, and ended within 0.03 Å of the higher symmetry of space group I-42d.", "An estimate puts this formula's other structure higher. It rests on a stored DFT result in the DFT code's r²SCAN+rVV10."]}, "run_times": {"this_property": ["r²SCAN+rVV10 finite-difference Γ-point phonons with their ground state (8 atoms, 120 k-points): 4.5 min on 16 vCPUs (Intel Xeon).", "r²SCAN DFPT permittivity and Born charges with their ground state (8 atoms, 120 k-points, further k-points of its own for the field's response): 81 s on 16 vCPUs (AMD EPYC).", "r²SCAN DFPT Raman tensors and χ⁽²⁾ with their ground state (8 atoms, 4×4×4 k-mesh, 7×7×7 k-mesh for the density and further k-points of its own for the field's response): 7.5 min on 16 vCPUs (AMD EPYC).", "Together these used 3.6 vCPU-hours."]}}